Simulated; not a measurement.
{"step": "Al(N(CH3)2)Cl2* → AlCl2* + N(CH3)2*", "face": "NiAl(110)", "about": "Part of a network of reactions for the thermal atomic layer deposition of NiAl on itself. The slab was cut from the crystal at rev-vdW-DF2's lattice (a = 2.881 Å), and is 6.2 Å thick, with its lowest 50% of atoms held and Al and Ni outermost. In rev-vdW-DF2 it had the lowest surface energy of 8 endings of 5 low-index faces that aren't polar, each in its smallest cell, at chemical potentials midway between those of the film's equilibria with its two neighbouring solids. In rev-vdW-DF2's tests of this slab with Cl, CO and an adatom, a finer k-mesh than the energies' moved an energy of adsorption by up to 0.02 eV (1.2%), a wider cell (where the site was the same) by 0.01 eV (1.1%), and more held layers by 0.04 eV (2.9%), where the percentages are of those energies' mean size.", "method": "Plane-wave PAW DFT in our DFT code. rev-vdW-DF2 made the structures and vibrations, from starts that learned potentials proposed, and r²SCAN+rVV10, optB88-vdW and RPBE are single points on those structures. optB88-vdW is close kin to rev-vdW-DF2, so their agreement shows little, and RPBE has no dispersion, so it binds large fragments too weakly. A star marks what is adsorbed. Each fragment is alone in its cell on a clean face, where a film that grows is crowded and rough. Energies are electronic, with no zero-point energy unless they say so. The slab is Al32Ni32, with its lowest 32 atoms held, in a cell of 0.94 nm² by 22.5 Å, with a dipole correction. Its k-mesh is 2×2 shifted for structures and 3×3 for energies, which are extrapolated from a Gaussian smearing of 0.2 eV. Each energy had a search for lower electronic states. rev-vdW-DF2's also tested for a magnet, and the other methods have spin only where it found one. Wavenumbers are with the slab held still, so by the reduced mass the stretch of a bond to one of its atoms is too low, by up to about half where that atom is much the lighter. Reactants and products are each at their lowest found, and apart, from runs that aren't among those timed here. Free molecules and solids were relaxed in rev-vdW-DF2 too, in cells and meshes of their own, and each method has one cutoff for them and the slab. Atoms count as bonded within 1.22 times the sum of their covalent radii plus 0.1 Å, and hollows of different stacking aren't told apart.", "search": "The learned potential PET-MAD began 18 scans and 40 guesses with the bonds half made, and refined the lowest, which it also tried at 24 other places. Another learned potential climbed from 32 copies of the lowest tops. DFT tried 4 of the lowest paths, and a lower one may exist. Moves between sites and conformers are taken to be faster than the step. One calculator jumped between all these structures, which is the likely cause of any warning on its trajectory's energy.", "known_errors": ["Against 15 barriers of small molecules on Ru, Rh, Ir and NiAl, derived from measurements (three are those of functionals that match molecular beams, one of them RPBE), the mean absolute error was 0.41 eV (46% of the mean size) in rev-vdW-DF2, 0.50 (55%) in r²SCAN+rVV10, 0.35 (39%) in optB88-vdW and 0.16 (18%) in RPBE. On average rev-vdW-DF2 put the 7 from the gas 0.56 eV (77%) too low, the 5 splittings on the surface 0.29 eV (31%) too low and the 3 recombinations 0.28 eV (22%) too high. In rev-vdW-DF2, 29 differences between them of over 0.2 eV (0.87 on average) were 58% off, and 86% had the right sign. So rev-vdW-DF2 missed our pass mark (0.2 eV and 25%, with differences under 50% off and 85% right in sign). RPBE met it. Trends between faces are barely tested. No measured case had a halogen, a precursor or a large ligand, or was on Mo or a silicide.", "In all 26 whole reactions that were checked against tabulated enthalpies (of metal halides, carbonyls and RuO₄), all four methods put the way from the gaseous precursor to the film too far uphill, by a mean 1.6 to 1.9 eV a molecule (47% to 57% of the mean size). Their spread doesn't show this error, and how it's shared among the steps is unknown.", "A random 162 steps were searched again on PET-MAD alone, about three times as hard and from another seed. In rev-vdW-DF2 its top was over 0.1 eV lower (about 14% of a typical barrier) in 24, and that much higher in 11. Only 10 of the lower ones were converged saddles that lead to the products, and those were at most 0.5 eV lower.", "As a test of the program alone, VASP made r²SCAN+rVV10 single points on the same structures for 1099 steps of smaller fragments without spin. Its barriers differed from our DFT code's by a mean 0.004 eV (0.6% of their mean size), and by at most 0.03."], "outcome": "The top is a saddle that was converged on DFT's forces, with a negative curvature along its mode. DFT relaxations from its two sides gave the structures before and after it. Those could stop at 0.05 eV/Å, so either may be a shelf and no true minimum.", "top_above_the_reactants_eV": {"rev-vdW-DF2": 0.95, "r²SCAN+rVV10": 1.05, "optB88-vdW": 0.97, "RPBE": 0.88, "range": "0.17 eV, 18% of their mean size (0.10 eV without RPBE)"}, "top_above_the_free_molecule_eV": {"rev-vdW-DF2": -1.22, "r²SCAN+rVV10": -1.3, "optB88-vdW": -1.29, "RPBE": -0.04, "range": "1.26 eV, 131% of their mean size (0.08 eV without RPBE)", "signs": "agree"}, "reaction_energy_eV": {"rev-vdW-DF2": 0.78, "r²SCAN+rVV10": 0.81, "optB88-vdW": 0.84, "RPBE": 0.75, "range": "0.09 eV, 11% of their mean size (0.06 eV without RPBE)", "signs": "agree"}, "rates": {"about": "By transition-state theory, at kT/h over the highest in free energy of the top and the two sides, with no tunnelling, diffusion or count of equivalent paths. Where two fragments meet, a constant is per site, and is to be multiplied by both coverages. The adsorbate's atoms vibrate harmonically on a rigid slab, with imaginary modes and those under 50 cm⁻¹ raised to that, which understates the entropy of what is loosely bound.", "°C": [200, 300, 400], "forward": {"rev-vdW-DF2_zero_point_change_to_the_top_eV": -0.06, "rev-vdW-DF2_prefactor_over_the_top_at_300_°C_per_s": "4.2e+13", "log10_rate_constant_per_s": {"rev-vdW-DF2": [4.0, 5.8, 7.0], "r²SCAN+rVV10": [3.0, 4.9, 6.2], "optB88-vdW": [3.9, 5.7, 6.9], "RPBE": [4.9, 6.5, 7.6], "range": [1.9, 1.6, 1.4], "range_without_RPBE": [1.0, 0.9, 0.8]}}, "backward": {"rev-vdW-DF2_zero_point_change_to_the_top_eV": -0.01, "rev-vdW-DF2_prefactor_over_the_top_at_300_°C_per_s": "9.1e+12", "log10_rate_constant_per_s": {"rev-vdW-DF2": [11.2, 11.6, 11.8], "r²SCAN+rVV10": [10.5, 10.9, 11.2], "optB88-vdW": [11.7, 11.9, 12.1], "RPBE": [11.8, 12.0, 12.2], "range": [1.3, 1.1, 1.0], "range_without_RPBE": [1.2, 1.0, 0.9]}}, "from_the_gas": {"about": "Of an ideal gas that is trapped at every collision, and then either leaves or takes this step, on 15 sites a nm².", "collisions_per_site_and_s_at_10_Pa": [6800.0, 6200.0, 5700.0], "log10_chance_per_collision": {"rev-vdW-DF2": [0.0, 0.0, 0.0], "r²SCAN+rVV10": [0.0, 0.0, 0.0], "optB88-vdW": [0.0, 0.0, 0.0], "RPBE": [-4.3, -4.3, -4.2], "range": [4.3, 4.3, 4.2], "range_without_RPBE": [0.0, 0.0, 0.0]}}}, "in_rev-vdW-DF2": {"apart": {"Al(N(CH3)2)Cl2*": "Al to 2 Al and 1 Ni; N to 1 Al; Cl to 1 Al", "AlCl2*": "Al to 2 Al and 2 Ni; Cl to 1 Al", "N(CH3)2*": "N to 2 Al"}, "along_the_path": {"before": {"eV_against_the_top_on_the_structures_mesh": -0.93, "parting_Al1–N6_Å": 1.96, "bonded": "Al to 2 Al and 1 Ni; N to 1 Al; Cl to 1 Al"}, "top": {"eV_against_the_top_on_the_structures_mesh": 0.0, "parting_Al1–N6_Å": 3.26, "bonded": "Al to 2 Al and 2 Ni; N to 1 Al"}, "after": {"eV_against_the_top_on_the_structures_mesh": -0.04, "parting_Al1–N6_Å": 3.9, "bonded": "Al to 2 Al and 2 Ni; N to 1 Al; Cl to 1 Al"}}, "at_the_top": {"bonds_to_the_slab_Å": {"Al1–Ni(s)": [2.42, 2.52], "Al1–Al(s)": [2.85, 2.91], "N6–Al(s)": [1.87]}, "own_bonds_Å": {"C2–N6": 1.46, "N6–C7": 1.46, "Al1–Cl11": 2.15, "Al1–Cl12": 2.17}, "bader_charge_e": -0.37, "bader_charges_e": {"Al1": 1.88, "C2": 0.33, "N6": -1.32, "C7": 0.33, "Cl11": -0.8, "Cl12": -0.81}, "work_function_eV": {"clean": 4.89, "with_it": 5.11}, "d_band_centre_of_the_bonded_atoms_when_clean_eV": -1.53, "largest_move_of_a_slab_atom_Å": 0.36, "wavenumbers_cm-1": "64i 19 48 56 75 85 97 103 131 183 209 229 237 264 299 437 486 494 922 1026 1057 1096 1135 1211 1380 1397 1401 1412 1426 1448 2862 2865 2907 2929 2949 2963", "structure_Å": "Al1 0.00 0.00 1.91; C2 -1.29 -3.28 2.99; H3 -2.15 -2.96 2.38; H4 -1.22 -2.61 3.87; H5 -1.51 -4.30 3.37; N6 -0.06 -3.24 2.21; C7 1.09 -3.62 3.02; H8 1.01 -4.68 3.35; H9 2.02 -3.51 2.45; H10 1.16 -2.99 3.93; Cl11 1.70 -0.26 3.19; Cl12 -1.67 0.77 3.05; Al(s) -1.73 1.36 0.01; Al(s) 1.75 -1.10 -0.06; Ni(s) -0.77 -0.96 -0.18; Ni(s) 0.78 1.24 -0.15; Al(s) -0.03 -3.36 0.35"}}, "notes": ["No barrier was sought between the gas and its adsorbed state."], "run_times": ["a search for a fragment's poses with the learned potential PET-MAD (76 atoms): 308 s on 16 vCPUs (AMD EPYC).", "a search for a step's saddles with the learned potential PET-MAD (76 atoms): 1,030 s on 16 vCPUs (Intel Xeon).", "rev-vdW-DF2 search for a saddle and its ends in our DFT code, with the learned potential PET-MAD choosing the steps, 2 runs (76 atoms): 314 to 570 s each on 16 vCPUs (AMD EPYC).", "rev-vdW-DF2 relaxation of a slab in our DFT code (64 atoms): 23 s on 16 vCPUs (AMD EPYC).", "rev-vdW-DF2 single point on a slab in our DFT code, with a search for lower electronic states, 3 runs (64 to 76 atoms): 11 to 180 s each on 16 vCPUs (AMD EPYC).", "r²SCAN+rVV10 single point on a slab in our DFT code, with a search for lower electronic states, 2 runs (64 to 76 atoms): 71 to 303 s each on 16 vCPUs (AMD EPYC, Intel Xeon).", "optB88-vdW single point on a slab in our DFT code, with a search for lower electronic states, 2 runs (64 to 76 atoms): 18 to 46 s each on 16 vCPUs (AMD EPYC, Intel Xeon).", "RPBE single point on a slab in our DFT code, with a search for lower electronic states, 2 runs (64 to 76 atoms): 17 to 69 s each on 16 vCPUs (AMD EPYC, Intel Xeon).", "searches for saddles and their ends with a learned potential, and not DFT (76 atoms): 27 s on one shared H100.", "rev-vdW-DF2 force constants of an adsorbate by finite differences in our DFT code, 2 runs (76 atoms): 503 to 673 s each on 16 vCPUs (Intel Xeon)."]}